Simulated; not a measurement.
{"formula": "Zr2NiIr3Si4", "space_group": "P-4m2", "property": "plasma frequency and Fermi velocity", "method": {"name": "r²SCAN", "program": "The DFT code and BoltzTraP2 26.3.1", "known_error": "In our tests on 28 metals, its plasma frequencies missed the measured ones by 13% in the median and were mostly too high, most of all in the magnets Fe and FeSn, at 1.7 and 2.6 times the measured."}, "notes": ["BoltzTraP2 interpolated the bands from 315 irreducible k-points. The sums over the Fermi surface are at 300 K, without spin–orbit coupling. The plasma frequency is Drude's, unscreened. All electrons are taken to have one mean free path λ, which isn't calculated. Correlations that make electrons heavier are left out."], "values": {"plasma_frequency_eV": 3.86, "rms_fermi_velocity_1e5_m_per_s": 4.57, "resistivity_times_mean_free_path_1e-16_ohm_m2": 15.7, "lowest_plasma_frequency_eV": 3.27, "highest_plasma_frequency_eV": 4.12, "resistivity_times_mean_free_path_along_best_axis_1e-16_ohm_m2": 13.7, "resistivity_times_mean_free_path_along_worst_axis_1e-16_ohm_m2": 22.3}, "structure": {"cell": {"a": 3.833, "c": 10.382}, "sites": [["Zr", "2g", 0, 0.5, 0.2283], ["Ni", "1a", 0, 0, 0], ["Ir", "1b", 0.5, 0.5, 0], ["Ir", "2g", 0, 0.5, 0.6384], ["Si", "1c", 0.5, 0.5, 0.5], ["Si", "1d", 0, 0, 0.5], ["Si", "2g", 0, 0.5, 0.8643]], "relaxed_in": "r²SCAN", "starting_structure": "a calculated one from the Alexandria database"}, "ground_state": {"method": "r²SCAN", "program": "dft", "energy_above_hull_meV_per_atom": 48, "magnetic_order": "none"}, "notes_on_the_results": {"notes": ["The plasma frequency is 4.12 eV in the ab plane and 3.27 along c, with a root mean square of 3.86. On their own k-mesh, these sums have 0.42 states per eV and atom at the Fermi level.", "The resistivity times λ is 13.7 × 10⁻¹⁶ Ω m² in the ab plane and 22.3 along c, with a harmonic mean of 15.7."]}, "run_times": {"this_property": ["r²SCAN single point with band energies (10 atoms, 300 k-points, bands at 56 k-points): 20 s on 4 vCPUs (AMD EPYC).", "r²SCAN single point with band energies, 4 runs (10 atoms, 300 k-points): from 15 s (bands at 140 k-points) to 23 s (bands at 320 k-points) on 16 vCPUs (AMD EPYC), summing to 72 s.", "BoltzTraP2, band interpolation and Boltzmann transport, 3 runs (10 atoms, 7 bands): from 4 s (56 irreducible k-points) to 5 s (315 irreducible k-points) on 4 vCPUs (AMD EPYC), summing to 13 s.", "Together these used 21 vCPU-minutes."]}}